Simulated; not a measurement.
{"formula": "MnCr2O8", "space_group": "P-3", "property": "band gap", "method": {"name": "HSE06, without phonons or spin–orbit coupling", "program": "dft", "known_error": "In our tests on 44 magnetic insulators of 3d metals, HSE06 missed the measured gap, mostly an edge of absorption, by 0.7 eV on average, and was usually too wide."}, "notes": ["The least direct gap is taken within one spin.", "HSE06's band edges were sought on its k-mesh, at points where the ground state's bands lie at or near their edges, and where its own levels pointed to a narrower gap. So a place that symmetry doesn't fix is usually taken from those bands, and is only rough.", "Excitations within a partly filled d shell can absorb light far below this gap.", "Coordinates of k are in the reciprocal axes of the conventional cell.", "The remaining notes are on the crystal's structure and ground state.", "r²SCAN+U+rVV10 can choose the wrong magnetic order, or give one to a crystal that really has none."], "caution": "The crystal's structure or ground state is in some doubt; see the notes after the results.", "values": {"band_gap_eV": 2.79, "gap_type": "between opposite spins", "valence_top_at": "M", "conduction_bottom_at": "near k = (0.1, 0.19, 0.15)", "least_direct_gap_eV": 2.91, "least_direct_gap_at": "near k = (0.11, 0.24, 0.02)", "sizes_of_the_largest_moments_within_atomic_spheres_μB": {"Mn": 2.55}}, "structure": {"cell": {"a": 4.97, "c": 6.618}, "sites": [["Mn", "1a", 0, 0, 0], ["Cr", "2d", "1/3", "2/3", 0.247], ["O", "2d", "1/3", "2/3", 0.4831], ["O", "6g", 0.0444, 0.325, 0.1658]], "relaxed_in": "r²SCAN+U+rVV10 (U = 1.7 eV on Mn and 1 eV on Cr)", "starting_structure": "a calculated one, made by putting other elements into a structure from the Materials Project or the Crystallography Open Database and relaxing it with the learned potential PET-OMat"}, "ground_state": {"method": "r²SCAN+U+rVV10", "program": "dft", "energy_above_hull_meV_per_atom": 99, "band_gap_eV": 1.75, "magnetic_order": "ferromagnetic", "kind_of_order_is_decided_in_this_method": false}, "notes_on_the_results": {"notes": ["The valence top is in the minority spin, and the conduction bottom in the other.", "The remaining notes are on the crystal's structure and ground state.", "The magnetic order is undecided, since the lowest states are too close to rank with confidence."]}, "run_times": {"this_property": ["HSE06 single point with band energies (11 atoms, 72 k-points, bands at 2 k-points, spin-polarised): 37 s on 16 vCPUs (AMD EPYC)."]}}